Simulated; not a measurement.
{"title": "Selective deposition: binding and first reactions of imidazole on bare Cu(111)", "notation": "A star marks what is bound to the surface.", "series": [{"series": "Selective deposition: imidazole on each surface", "what_changes": "the surface"}, {"series": "Selective deposition: each inhibitor on bare Cu(111)", "what_changes": "the inhibitor"}], "method": {"slab": "The slab was cut from the bulk crystal, with 4 atomic layers. The lowest 2 are held at the bulk's places. For this record DFT relaxed all but the 32 held atoms of the slab's 64 (Cu₆₄), in a periodic cell of 10.07 by 10.07 Å at 120° (0.88 nm²) that is 25 Å high.", "dft": "Plane-wave PAW DFT, with a cutoff of 510 eV (around which the plane waves fade out), a 4×4 mesh of k-points shifted from Γ by 0.5 and 0.5 of a step, Gaussian smearing of 0.2 eV and a dipole correction. Each gas is one molecule in a box, at the same cutoff. Structures were converged on r²SCAN+rVV10's own forces, to 0.03 eV/Å unless a doubt says otherwise, by our optimiser, in which a learned potential only chooses the next point. Each energy is then a single point with a search for lower electronic states, magnetic ones included. The values in optB88-vdW, rev-vdW-DF2 and RPBE are such single points on r²SCAN+rVV10's structures, and not those methods' own minima or saddles. RPBE has no dispersion term, so can put a state that dispersion binds, as it does a large adsorbed molecule, far too high.", "search_for_poses": "Poses of the whole molecule were proposed by the learned potential PET-MAD-S 1.6.0 and another learned potential, from 240 starts and by brief heating. DFT relaxed 6 of the lowest. The bound state is the lowest that stayed whole, of those and of the reactions' own starts, and a lower one may exist.", "search_for_reactions": "The sorts of reaction were chosen by rule, from the molecule's groups and the face's sites. Each was searched with the potential PET-MAD (PET-MAD-S 1.6, learned from r²SCAN without spin), with D3(BJ) added, from many docked starts at a few sites of each kind and from the lowest poses, by climbing from half-made bonds and by driving them. DFT followed the likeliest paths of the likeliest sorts, going by their tops and by how firmly their products are held. A product is its own path's, and a lower one may lie at another site. A saddle has a negative curvature in DFT, and was followed down on both sides. No barrier was searched for between the gas, the bound state and a path's own start. A lower path, or another reaction altogether, may exist.", "warnings": "The optimiser's points go through the program's interface for dynamics, which can warn of a trajectory's energy whenever the search jumps to an unrelated structure. A real change of electronic state at a given structure shows against its single point, and is then listed as a doubt.", "states": "All of these are r²SCAN+rVV10's, unless a key names another method. An atom's number is its place in the cell, and a bonded neighbour is any atom within about 1.3 times the sum of the covalent radii, which at a saddle can be a mere contact. Energies count from the surface before the step, with any arriving gas far away. An imaginary wavenumber is from DFT's curvature along a direction that the optimiser's model gave, so its size is a lower limit. Where a molecule has no bound empty level, its LUMO is a state of its box. A d band's centre is taken from 10 eV below the Fermi level to 5 eV above. The dipole is the whole cell's, and is positive where its positive end is on top. Lists of vibrations hold the other atoms still, and so can give a smaller imaginary one. Positions are those of the molecule and the atoms that hold it, with the vacuum along +z."}, "known_errors": ["This method's transition states missed our check against measurements: r²SCAN+rVV10 put 18 of 19, mostly of small molecules on silicon and metals, lower against the gas than experiments do, and was off by 0.38 eV on average (76% of their mean size, or 3.7 decades in a rate at 250 °C), and rev-vdW-DF2 by 0.30 eV (59%). A second check judged r²SCAN+rVV10's mean errors by pass marks that we fixed beforehand. Its measurements are mostly of small molecules, and its desorptions mostly of weakly bound ones, near 200 K. The 55 free-energy barriers to desorption from metals were 22% off, mostly too high, which passes, but is no better than guessing one value for all (rev-vdW-DF2 was 30% off, mostly too low, and misses). Without Au and Ag r²SCAN+rVV10's error is 32%, which would miss. The 31 on bare oxides and graphite were 18% off, which passes (rev-vdW-DF2 was 29% off, and misses). The 20 prefactors of desorption were 1.5 decades off, mostly too high, which only just passes, but is no better than guessing one value for all. The 16 free-energy barriers to a first reaction on metals were 26% off, mostly too low, which misses (rev-vdW-DF2 was 26% off, mostly too low, and misses). The 14 free-energy barriers to a layer's decomposition on metals were 51% off, mostly too high, which misses, and is no better than guessing one value for all (rev-vdW-DF2 was 50% off, and misses). The worst was four times too high, in a perfect layer that left its fragments no free site, and 3 more layers gave no value. The 10 chances that a precursor reacts at a collision were 4.2 decades off, too high in 8, which misses, and is no better than guessing one value for all (rev-vdW-DF2 was 4.0 decades off, too high in 8, and misses). About half of those references are our estimates from the dose that saturates a face, whereas the calculation is for its best site. The 12 chances that H₂ or CH₄ reacts at a collision with a metal were 1.6 decades off, too high in 12, which passes (rev-vdW-DF2 was 1.0 decades off, too high in 10, and passes). The 43 full layers' densities were 27% off, which misses. On metals the outcome was right for 42 of 43 molecules that react on heating, and 18 of 27 that leave whole, which misses. Another 5 of its slowest cases hadn't ended. No rate was checked for a precursor of Mo, Ru or Hf, on a native oxide, or for any precursor on a layer.", "In r²SCAN+rVV10, 39 bound states moved by 0.02 eV on average (1% of the binding), and by 0.2 eV at most. The tops of 34 fastest reactions moved by 0.11 eV (11% of the barrier): four were lower by 0.1 to 0.5 eV, and three were higher, the worst by 0.8 and 1.2 eV. Once a slower reaction's top fell by 0.5 eV, which made it the fastest. Both searches share their potentials and their rules for sites, so they can miss the same path.", "Outside the rates, energies are electronic ones, extrapolated to no smearing, with no zero-point, thermal or entropy terms and no spin–orbit coupling. They hold for this slab and coverage, and the slab's size wasn't varied for this case.", "The face is one ideal slab, without steps, defects or impurities other than any that its description names, and it carries one such molecule in each cell.", "These are calculated steps on ideal slabs, and no forecast of whether or where a film grows, even where the methods agree. A rule that we built on such steps called 22 of 50 published cases of selective deposition rightly (44%), where always saying “no selectivity” gets 25."], "binding": {"value": {"quantity": "adsorption energy, which is negative where it binds. With its sign turned it's the barrier to desorption, if none lies in the way of adsorption", "eV": {"r²SCAN+rVV10": -1.03, "optB88-vdW": -0.88, "rev-vdW-DF2": -0.83, "RPBE": -0.07}, "agreement": "The slab's 3 methods with dispersion agree on the sign, and span 0.20 eV, or 19% of r²SCAN+rVV10's value. RPBE, without dispersion, has the same sign as r²SCAN+rVV10."}, "relaxed_poses_above_the_lowest_in_r²SCAN+rVV10_eV": "0.00, 0.00, 0.00, 0.00, 0.00, 0.01. These are the relaxations' own energies, before any search for a lower magnetic state.", "held_by": "1 bond between its N and the face's Cu", "shortest_distances_Å": {"its N to the face's Cu": 2.02}, "states": {"the surface alone": {"bonded_neighbours_Å": {"Cu64": "9 Cu at 2.50 to 2.52"}, "bader_charges_e": {"Cu64": -0.03}, "work_function_eV": 4.93, "d_band_centres_from_the_fermi_level_eV": {"Cu64": -2.64}, "dipole_e_Å": 0.0}, "the free molecule": {"bonded_neighbours_Å": {"N67": "H72 1.01, C68 1.36, C66 1.37", "C68": "H73 1.08, N69 1.31, N67 1.36", "N69": "C68 1.31, C65 1.37"}, "bader_charges_e": {"N67": -1.3, "C68": 1.07, "N69": -1.19}, "homo_lumo_gap_eV": {"r²SCAN+rVV10": 5.57}}, "the bound molecule": {"bonded_neighbours_Å": {"Cu64": "N69 2.02, 9 Cu at 2.55 to 2.60", "N67": "H72 1.01, C68 1.35, C66 1.38", "C68": "H73 1.08, N69 1.32, N67 1.35", "N69": "C68 1.32, C65 1.38, Cu64 2.02"}, "bader_charges_e": {"Cu64": 0.19, "N67": -1.3, "C68": 1.08, "N69": -1.26, "sum over the atoms from the gas": 0.07}, "work_function_eV": 2.79, "dipole_e_Å": 1.04}}, "vibrations": {"method": "r²SCAN+rVV10, harmonic, with imaginary wavenumbers written as negative", "moving_atoms": "C3H4N2", "zero_point_energy_less_the_reactants_eV": 0.04, "wavenumbers_per_cm": [3644, 3276, 3221, 3213, 1559, 1504, 1441, 1353, 1277, 1177, 1148, 1106, 1078, 947, 930, 870, 821, 726, 675, 646, 557, 162, 156, 118, 40, 35, 17]}, "positions_Å": "Cu64 -1.27 3.64 12.30; C65 -1.17 4.67 15.18; C66 -1.21 4.22 16.46; N67 -1.34 2.85 16.37; C68 -1.36 2.51 15.07; N69 -1.26 3.60 14.32; H70 -1.07 5.68 14.80; H71 -1.17 4.73 17.41; H72 -1.40 2.21 17.14; H73 -1.45 1.50 14.70"}, "reactions": [{"sort": "scission of one of its C–H bonds", "equation": "imidazole → C₃H₃N₂* + H*, by C–H scission", "reacting_bonds": {"where_the_path's_search_began": "at a C bonded to one H and two N, over one Cu atom", "bonds_to_break": ["C68–H73"], "pairs_that_the_search_drew_together": ["H73–Cu60", "C68–Cu60"]}, "outcome": "One saddle was found on the path.", "values": [{"quantity": "barrier, from the bound molecule to the highest saddle", "eV": {"r²SCAN+rVV10": 1.08, "optB88-vdW": 1.29, "rev-vdW-DF2": 1.19, "RPBE": 1.43}, "agreement": "The slab's 3 methods with dispersion span 0.21 eV, or 19% of r²SCAN+rVV10's value."}, {"quantity": "energy of the highest saddle, from the reactants apart", "eV": {"r²SCAN+rVV10": 0.05, "optB88-vdW": 0.42, "rev-vdW-DF2": 0.36, "RPBE": 1.36}, "agreement": "The slab's 3 methods with dispersion agree on the sign, and span 0.37 eV, about a value near zero. RPBE, without dispersion, has the same sign as r²SCAN+rVV10."}, {"quantity": "reaction energy with all the products on the surface, from the reactants apart", "eV": {"r²SCAN+rVV10": -1.01, "optB88-vdW": -0.54, "rev-vdW-DF2": -0.58, "RPBE": 0.47}, "agreement": "The slab's 3 methods with dispersion agree on the sign, and span 0.47 eV, or 47% of r²SCAN+rVV10's value. RPBE, without dispersion, has the opposite sign to r²SCAN+rVV10."}], "states": [{"state": "the path's start", "is": "a minimum", "energy_eV": -1.03, "lengths_Å": {"C68–H73": 1.08, "H73–Cu60": 2.92, "C68–Cu60": 3.41}, "bonded_neighbours_Å": {"Cu60": "9 Cu at 2.47 to 2.56", "C68": "H73 1.08, N69 1.32, N67 1.35", "H73": "C68 1.08"}, "bader_charges_e": {"Cu60": -0.05, "C68": 1.08, "H73": 0.11, "sum over the atoms from the gas": 0.07}, "work_function_eV": 2.79, "dipole_e_Å": 1.04, "other_bonds_since_the_reactants": "Cu61–N69 formed"}, {"state": "the saddle", "is": "a saddle", "energy_eV": 0.05, "lengths_Å": {"C68–H73": 1.51, "H73–Cu60": 1.67, "C68–Cu60": 1.97}, "imaginary_wavenumber_per_cm": 1086, "bonded_neighbours_Å": {"Cu60": "H73 1.67, C68 1.97, 9 Cu at 2.47 to 2.72", "C68": "N69 1.35, N67 1.36, Cu60 1.97", "H73": "Cu60 1.67"}, "bader_charges_e": {"Cu60": 0.15, "C68": 0.81, "H73": -0.05, "sum over the atoms from the gas": -0.31}, "work_function_eV": 3.47, "dipole_e_Å": 0.71, "other_bonds_since_the_reactants": "Cu61–N69 formed"}, {"state": "the path's end", "is": "a minimum", "energy_eV": -1.01, "lengths_Å": {"C68–H73": 2.9, "H73–Cu60": 1.77, "C68–Cu60": 2.12}, "bonded_neighbours_Å": {"Cu60": "H73 1.77, C68 2.12, 9 Cu at 2.50 to 2.71", "C68": "N69 1.36, N67 1.37, Cu57 1.99, Cu60 2.12", "H73": "Cu59 1.68, Cu64 1.73, Cu60 1.77"}, "bader_charges_e": {"Cu60": 0.23, "C68": 0.67, "H73": -0.31, "sum over the atoms from the gas": -0.69}, "work_function_eV": 3.61, "dipole_e_Å": 0.65, "other_bonds_since_the_reactants": "Cu57–C68, Cu59–H73, Cu61–N69 and Cu64–H73 formed"}], "vibrations_at_its_top": {"method": "r²SCAN+rVV10, harmonic, with imaginary wavenumbers written as negative", "moving_atoms": "C3H4N2", "zero_point_energy_less_the_reactants_eV": -0.17, "wavenumbers_per_cm": [3622, 3271, 3247, 1533, 1414, 1395, 1307, 1227, 1173, 1163, 1110, 1077, 947, 940, 851, 725, 692, 645, 633, 574, 249, 211, 169, 110, 90, 34, -1090]}, "positions_Å": {"the saddle": "Cu60 6.20 3.58 12.18; Cu61 7.60 5.91 12.24; C65 7.10 5.81 15.39; C66 6.41 4.89 16.13; N67 6.10 3.86 15.27; C68 6.57 4.17 14.03; N69 7.21 5.35 14.11; H70 7.51 6.76 15.69; H71 6.12 4.87 17.17; H72 5.55 3.05 15.48; H73 7.37 3.13 13.28", "the path's end": "Cu57 4.94 5.78 12.17; Cu59 7.54 1.46 12.17; Cu60 6.23 3.62 12.28; Cu61 7.68 5.91 12.22; Cu64 8.82 3.61 12.16; C65 7.19 5.73 15.38; C66 6.12 5.15 16.02; N67 5.28 4.72 15.04; C68 5.79 5.02 13.81; N69 6.98 5.65 14.04; H70 8.07 6.18 15.80; H71 5.91 5.01 17.07; H72 4.39 4.26 15.17; H73 7.59 2.85 13.11"}}, {"sort": "scission of its N–H bond", "equation": "imidazole → N₂C₃H₃* + H*, by N–H scission", "reacting_bonds": {"where_the_path's_search_began": "with the molecule's H brought to a Cu atom bonded to nine Cu, and its N to a Cu atom bonded to nine Cu", "bonds_to_break": ["N67–H72"], "pairs_that_the_search_drew_together": ["H72–Cu61", "N67–Cu49"]}, "outcome": "One saddle was found on the path. The product has a lower form, which a learned potential found and DFT relaxed, and the way to it wasn't calculated. The reaction energy is that form's.", "values": [{"quantity": "barrier, from the bound molecule to the highest saddle", "eV": {"r²SCAN+rVV10": 1.26, "optB88-vdW": 1.49, "rev-vdW-DF2": 1.4, "RPBE": 1.89}, "agreement": "The slab's 3 methods with dispersion span 0.23 eV, or 18% of r²SCAN+rVV10's value."}, {"quantity": "energy of the highest saddle, from the reactants apart", "eV": {"r²SCAN+rVV10": 0.23, "optB88-vdW": 0.61, "rev-vdW-DF2": 0.58, "RPBE": 1.82}, "agreement": "The slab's 3 methods with dispersion agree on the sign, and span 0.38 eV, or 165% of r²SCAN+rVV10's value. RPBE, without dispersion, has the same sign as r²SCAN+rVV10."}, {"quantity": "reaction energy with all the products on the surface, from the reactants apart", "eV": {"r²SCAN+rVV10": -0.72, "optB88-vdW": -0.14, "rev-vdW-DF2": -0.17, "RPBE": 1.17}, "agreement": "The slab's 3 methods with dispersion agree on the sign, and span 0.58 eV, or 81% of r²SCAN+rVV10's value. RPBE, without dispersion, has the opposite sign to r²SCAN+rVV10."}], "states": [{"state": "the saddle", "is": "a saddle", "energy_eV": 0.23, "lengths_Å": {"N67–H72": 1.46, "H72–Cu61": 5.35, "N67–Cu49": 3.14}, "imaginary_wavenumber_per_cm": 1331, "bonded_neighbours_Å": {"Cu49": "C65 2.34, 9 Cu at 2.48 to 2.68", "Cu61": "9 Cu at 2.45 to 2.54", "N67": "C68 1.36, C66 1.38", "H72": "none"}, "bader_charges_e": {"Cu49": 0.09, "Cu61": -0.04, "N67": -1.15, "H72": 0.08, "sum over the atoms from the gas": -0.39}, "work_function_eV": 4.47, "dipole_e_Å": 0.23, "other_bonds_since_the_reactants": "Cu49–C65 and Cu54–N69 formed"}, {"state": "the settled product", "bonded_neighbours_Å": {"Cu49": "C66 2.31, C65 2.32, 9 Cu at 2.43 to 2.76", "Cu61": "9 Cu at 2.46 to 2.60", "N67": "C68 1.36, C66 1.37, Cu50 2.18", "H72": "Cu52 1.73, Cu56 1.73, Cu51 1.73"}, "bader_charges_e": {"Cu49": 0.1, "Cu61": -0.02, "N67": -1.16, "H72": -0.31}, "work_function_eV": 4.46, "dipole_e_Å": 0.24}]}], "rates": {"about": "Rates are by transition-state theory, from each named method's energies on r²SCAN+rVV10's structures, with a value for each temperature. The spread is the range of the methods' logarithms. rev-vdW-DF2 and optB88-vdW are close kin, so their agreement shows little. Gases are ideal, with their translation, rigid rotation, symmetry number and spin. Calculated vibrations are r²SCAN+rVV10's harmonic ones, of the whole molecule and of the surface's light atoms that it engages. A small imaginary one counts as real, and any under 50 cm⁻¹ is raised to that. Estimated vibrations come from a rule of ours, which turns a gas's rigid motions into soft vibrations and is fitted to calculated ones, so their prefactors are only typical ones. On 919 calculated states, most of them outside that fit, it misses the free energy's thermal part by 12% on average (about 13-fold in a rate at 280 °C), and by far more with bulky ligands, so it's shifted to match a like calculated state where there is one. Every site is taken to cover 0.2 nm², to match the calculated one, to ignore its neighbours and to trap each molecule that strikes it while it's empty. Desorption follows from that by detailed balance. “At once” marks a constant over kT/h, about 10¹³ s⁻¹, where this theory fails and no spread is given. A reaction's rate is how fast an unreacted site is converted for good, if that were its only reaction. A product can fall back until its by-product leaves, or until a further step uses it up, which is assumed to take a second. Only the time that a site spends unreacted is counted, so a rate can exceed that step's. An H atom that splits off an arriving molecule on a metal is assumed not to return. The rate includes the wait for a molecule, so it can't exceed the collisions, and methods that all reach that limit may still differ on the barrier. Tunnelling, other conformers and a weakly bound molecule's free gliding are left out, so the spread isn't the whole error. These are single steps on an ideal face, and not rates of growth.", "celsius": [150, 250, 350, 450], "gas_pressure_Pa": 10, "log10_collisions_with_a_site_per_second": [4.5, 4.4, 4.4, 4.4], "the_whole_molecule": {"vibrations": "calculated", "entropy_of_adsorption_J_per_mol_K_at_250_C_and_1_bar": -159, "desorption": {"log10_prefactor_per_second_at_250_C": 16.5, "arrhenius_activation_energy_eV_at_250_C": {"r²SCAN+rVV10": 0.91, "rev-vdW-DF2": 0.71, "optB88-vdW": 0.76}, "log10_rate_constant_per_second": {"r²SCAN+rVV10": [5.6, 7.7, 9.1, 10.1], "rev-vdW-DF2": [8.1, 9.7, 10.8, 11.5], "optB88-vdW": [7.4, 9.2, 10.4, 11.2], "spread": [2.5, 2.0, 1.7, 1.4]}}, "log10_share_of_sites_taken_if_it_did_not_react": {"r²SCAN+rVV10": [-1.2, -3.3, -4.7, -5.7], "rev-vdW-DF2": [-3.6, -5.2, -6.4, -7.2], "optB88-vdW": [-2.9, -4.8, -5.9, -6.8], "spread": [2.4, 1.9, 1.7, 1.5]}}, "reactions": [{"equation": "imidazole → C₃H₃N₂* + H*, by C–H scission", "note": "By r²SCAN+rVV10 at 150 °C its H could return within a second, so its rate holds only if that H is carried off.", "vibrations": "calculated", "over_its_transition_state_from_the_bound_molecule": {"log10_prefactor_per_second_at_250_C": 12.5, "arrhenius_activation_energy_eV_at_250_C": {"r²SCAN+rVV10": 0.9, "rev-vdW-DF2": 1.01, "optB88-vdW": 1.12}, "log10_rate_constant_per_second": {"r²SCAN+rVV10": [1.7, 3.8, 5.2, 6.2], "rev-vdW-DF2": [0.4, 2.7, 4.3, 5.5], "optB88-vdW": [-0.9, 1.7, 3.4, 4.7], "spread": [2.6, 2.1, 1.8, 1.5]}}, "log10_reverse_rate_constant_per_second": {"r²SCAN+rVV10": [0.9, 3.3, 4.9, 6.1], "rev-vdW-DF2": [2.3, 4.4, 5.9, 6.9], "optB88-vdW": [2.1, 4.3, 5.7, 6.8], "spread": [1.4, 1.1, 1.0, 0.8]}, "log10_chance_that_a_colliding_molecule_reacts_before_it_leaves": {"r²SCAN+rVV10": [-3.9, -3.9, -3.9, -3.9], "rev-vdW-DF2": [-7.6, -7.0, -6.5, -6.1], "optB88-vdW": [-8.3, -7.5, -6.9, -6.5], "spread": [4.4, 3.6, 3.0, 2.6]}, "log10_rate_per_site_per_second_if_it_were_the_only_reaction": {"r²SCAN+rVV10": [0.6, 0.5, 0.5, 0.5], "rev-vdW-DF2": [-3.1, -2.5, -2.1, -1.7], "optB88-vdW": [-3.8, -3.1, -2.5, -2.1], "spread": [4.4, 3.6, 3.0, 2.6]}}, {"equation": "imidazole → N₂C₃H₃* + H*, by N–H scission", "note": "By r²SCAN+rVV10 at 150 °C its H could return within a second, so its rate holds only if that H is carried off.", "vibrations": "calculated and estimated", "over_its_transition_state_from_the_bound_molecule": {"log10_prefactor_per_second_at_250_C": 12.6, "log10_rate_constant_per_second": {"r²SCAN+rVV10": [0.4, 2.7, 4.3, 5.5], "rev-vdW-DF2": [-1.3, 1.3, 3.2, 4.5], "optB88-vdW": [-2.3, 0.5, 2.5, 3.9], "spread": [2.7, 2.2, 1.8, 1.6]}}, "log10_rate_per_site_per_second_if_it_were_the_only_reaction": {"r²SCAN+rVV10": [-0.8, -0.6, -0.4, -0.3], "rev-vdW-DF2": [-4.9, -3.9, -3.2, -2.7], "optB88-vdW": [-5.3, -4.2, -3.5, -2.9], "spread": [4.5, 3.6, 3.1, 2.6]}}]}, "run_times": ["placing of the adsorbate's starts, by geometry alone: 3 s on 4 vCPUs (AMD EPYC).", "relaxations with a learned potential, and not DFT, 2 runs (73 atoms): 2 to 38 s each on one shared H100.", "anneals by molecular dynamics, and relaxations with a learned potential, and not DFT, 3 runs (73 atoms): 44 to 79 s each on one shared H100.", "search for poses with the learned potential PET-MAD-S 1.6.0 and D3 (73 atoms): 1,279 s on 16 vCPUs (AMD EPYC).", "r²SCAN+rVV10 relaxation, with the learned potential PET-MAD choosing the steps, 9 runs (64 to 73 atoms): 83 to 771 s each on 16 vCPUs (AMD EPYC, Intel Xeon).", "r²SCAN+rVV10 single point, with a search for lower electronic states, 10 runs (64 to 73 atoms): 494 to 2,249 s each on 16 vCPUs (AMD EPYC, Intel Xeon).", "r²SCAN+rVV10 relaxation of a molecule in the DFT code, with the learned potential PET-MAD choosing the steps (9 atoms): 21 s on 8 vCPUs (AMD EPYC).", "r²SCAN+rVV10 single point of a molecule in the DFT code, with a search for lower electronic states (9 atoms): 21 s on 8 vCPUs (AMD EPYC).", "search for the step's paths with the learned potential PET-MAD and D3(BJ), 2 runs (73 atoms): 2,034 to 2,354 s each on 16 vCPUs (AMD EPYC).", "r²SCAN+rVV10 search for saddles and their ends in the DFT code, with the learned potential PET-MAD choosing the steps, 2 runs (73 atoms): 2,693 to 3,109 s each on 32 vCPUs (AMD EPYC, Intel Xeon).", "rev-vdW-DF2 single point of a molecule in the DFT code, with a search for lower electronic states (9 atoms): 45 s on 8 vCPUs (Intel Xeon).", "optB88-vdW single point of a molecule in the DFT code, with a search for lower electronic states (9 atoms): 45 s on 8 vCPUs (Intel Xeon).", "RPBE single point of a molecule in the DFT code, with a search for lower electronic states (9 atoms): 24 s on 8 vCPUs (Intel Xeon).", "rev-vdW-DF2 single point, with a search for lower electronic states, 3 runs (64 to 73 atoms): 218 to 454 s each on 16 vCPUs (AMD EPYC).", "optB88-vdW single point, with a search for lower electronic states, 3 runs (64 to 73 atoms): 267 to 1,199 s each on 16 vCPUs (AMD EPYC, Intel Xeon).", "RPBE single point, with a search for lower electronic states, 3 runs (64 to 73 atoms): 198 to 658 s each on 16 vCPUs (AMD EPYC, Intel Xeon).", "rev-vdW-DF2 single points on 3 structures in the DFT code, with a search for lower electronic states, 2 runs (73 atoms): 1,370 to 2,750 s each on 16 vCPUs (AMD EPYC).", "optB88-vdW single points on 3 structures in the DFT code, with a search for lower electronic states, 2 runs (73 atoms): 1,697 to 3,541 s each on 16 vCPUs (Intel Xeon).", "RPBE single points on 3 structures in the DFT code, with a search for lower electronic states, 2 runs (73 atoms): 1,159 to 1,240 s each on 16 vCPUs (AMD EPYC, Intel Xeon).", "r²SCAN+rVV10 force constants by finite differences in the DFT code, 4 runs (73 atoms): 2,041 to 9,357 s each on 16 vCPUs (AMD EPYC, Intel Xeon).", "r²SCAN+rVV10 force constants by finite differences in the DFT code (9 atoms): 268 s on 8 vCPUs (AMD EPYC)."]}